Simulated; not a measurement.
{"formula": "Li2In2Te3S", "space_group": "C2", "property": "band gap", "method": {"name": "HSE06, without phonons or spin–orbit coupling, but for the values that name the coupling", "program": "dft", "known_error": "In our tests on 150 semiconductors to which it gave 1 to 4 eV, HSE06 missed the measured gap by 0.3 eV on average, and was up to about 1 eV too narrow in ionic ones."}, "notes": ["The change that spin–orbit coupling makes to the gap is from HSE06 made self-consistent with it.", "In our tests on 16 gaps under 4 eV, HSE06 with the coupling was 0.2 eV narrower than measured on average, and it can be 1 eV narrower in an ionic crystal."], "structure": {"cell": {"a": 13.551, "b": 6.333, "c": 6.185, "beta": 116.08}, "sites": [["Li", "4c", 0.1083, 0, 0.8262], ["In", "4c", 0.1224, 0.4573, 0.3849], ["Te", "2a", 0, 0.7245, 0], ["Te", "4c", 0.2495, 0.7175, 0.7707], ["S", "2b", 0, 0.2335, 0.5]], "relaxed_in": "r²SCAN+rVV10", "starting_structure": "a calculated one from the Open Quantum Materials Database"}, "values": {"band_gap_eV": 2.28, "gap_type": "direct", "valence_top_at": "Γ", "conduction_bottom_at": "Γ", "least_direct_gap_eV": 2.28, "band_gap_with_spin_orbit_eV": 2.11, "least_direct_gap_with_spin_orbit_eV": 2.11}, "ground_state": {"method": "r²SCAN+rVV10", "program": "dft", "energy_above_hull_meV_per_atom": 12, "band_gap_eV": 1.88, "band_gap_with_spin_orbit_eV": 1.74, "magnetic_order": "none"}, "run_times": {"this_property": ["HSE06 single point with band energies, 2 runs (8 atoms): 8 s (16 k-points, bands at 2 k-points) and 21 s (42 k-points, bands at 6 k-points) on 16 vCPUs.", "HSE06+SOC single point with band energies (8 atoms, 16 k-points, bands at 2 k-points): 99 s on 16 vCPUs (Intel Xeon).", "Together these used 34 vCPU-minutes."]}}